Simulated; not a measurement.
{"formula": "Zr6GaSn", "space_group": "Pm-3", "property": "electric field gradients and quadrupole couplings", "method": {"name": "r²SCAN", "program": "dft", "known_error": "In our tests on 74 crystals, none a known magnet or with a U, 83 quadrupole couplings lay typically 10% from the measured ones, but small ones can be far off, and in four salts with nearly degenerate d orbitals Fe's Mössbauer splittings were mostly 1.6 to 3 times too large."}, "notes": ["The gradients are for atoms at rest. Vzz is the tensor's principal value of largest size. A coupling is the size of eQVzz/h, for the isotope's tabulated quadrupole moment Q (Stone, IAEA, INDC(NDS)-0833, 2021).", "Spin–orbit coupling is left out, which can move the gradients at and beside Sn. In our tests it moved some heavy elements' by next to nothing, and Bi's in Bi₂Se₃ by over half.", "The gradients are those of the magnetic state, whose order, uneven filling of the orbitals or slight distortion can give a site a gradient or an asymmetry that the structure's symmetry forbids. Where it makes a site's atoms differ, the largest is given. An NQR line leaves out the hyperfine field of that order, which would split it."], "caution": "The crystal's structure or ground state is in some doubt; see the notes after the results.", "structure": {"cell": {"a": 5.57}, "sites": [["Zr", "6f", 0.2459, 0, 0.5], ["Ga", "1a", 0, 0, 0], ["Sn", "1b", 0.5, 0.5, 0.5]], "relaxed_in": "r²SCAN", "starting_structure": "a calculated one from the Alexandria database"}, "values": {"sites": {"Zr": {"Vzz_1e21_V_per_m2": 10.9, "asymmetry": 0.04, "Vzz_axis": "along ⟨100⟩ (towards a neighbouring Zr)", "isotope": "91Zr", "quadrupole_coupling_size_MHz": 46.4, "highest_NQR_line_MHz": 13.9}, "Ga": {"Vzz_1e21_V_per_m2": 0.0}, "Sn": {"Vzz_1e21_V_per_m2": 0.0}}}, "ground_state": {"method": "r²SCAN", "program": "dft", "energy_above_hull_meV_per_atom": 66, "magnetic_order": "ferromagnetic"}, "notes_on_the_results": {"notes": ["Among the atoms of Zr, Vzz lies along 3 different directions.", "The remaining notes are on the crystal's structure and ground state.", "DFT often gives a metal weak moments that the real one lacks, so this one's may not be real."]}, "run_times": {"this_property": ["r²SCAN single point with electric field gradients, 2 runs (8 atoms, spin-polarised): 21 s (1,024 k-points) and 38 s (2,662 k-points) on 16 vCPUs (AMD EPYC)."]}}